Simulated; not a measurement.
{"formula": "In4AsP3", "space_group": "P-43m", "property": "point defect", "of": {"defect": "As vacancy"}, "method": {"name": "r²SCAN+rVV10 supercell at one k-point, searched from several starting structures in PBEsol, corrected for its size, and set against HSE06's band edges, with the energies of the states that are stable or nearly so from a larger supercell of 96 atoms", "program": "VASP 6.6.1, with our DFT code for the band edges and the permittivity, and pydefect 0.10.1 for the correction", "known_error": "This sort of defect wasn't checked systematically, but donors' levels deeper than 0.1 eV were 0.4 eV from measured ones on average, and anion vacancies' 0.6 eV; formation energies were 0.5 eV off for Schottky and Frenkel pairs, nearly all in halides, and a like calculation of neutral oxygen vacancies was 0.8 eV off; those tests had no larger supercell."}, "notes": ["Charges from +1 to −5 were calculated, in a supercell of 48 atoms whose images lie 10.3 Å apart. There, at one mean-value k-point, away from Γ, VASP relaxed 21 defect structures with PBEsol, and then, with r²SCAN+rVV10, the best at each charge that the defect held. A relaxation stops, often at its first step in the second functional, once it is predicted to gain under 4 meV more in the first or 8 meV in the second, and that gain is counted. One that runs out of steps may have up to 50 meV left. The size correction (after Kumagai and Oba) uses a static permittivity of 13.1."], "caution": "Some of these results are doubtful; see the notes after them.", "values": {"host_band_gap_eV": 1.14, "stable_charges": [1, -1], "further_charges_may_be_stable": true, "transition_levels": [{"charges": "+1/-1", "above_valence_band_eV": 0.78, "below_conduction_band_eV": 0.37}], "formation_energy_with_fermi_level_at_valence_band_top_eV": {"+1": 1.5, "0": 2.31, "-1": 3.05, "-2": 4.73}, "formation_energy_with_fermi_level_in_mid_gap_eV": 2.07, "growth_for_these_energies": {"favours_the_defect": "most", "chemical_potentials_from_elements_at_0_K_eV": {"As": -0.72}, "in_equilibrium_with": ["elemental In", "solid InAs from the Materials Project"]}, "opposite_growth": {"chemical_potentials_from_elements_at_0_K_eV": {"As": -0.01}, "in_equilibrium_with": ["elemental P", "solid InAs from the Materials Project", "solid InP from the Materials Project"], "adds_to_formation_energy_eV": 0.71}, "capture_of_a_carrier": {"charge_before": -1, "captures": "hole", "zero_phonon_line_eV": 0.73, "relaxation_energy_eV": 0.26, "mean_phonon_energy_meV": 16, "huang_rhys_factor": 16.1, "classical_barrier_to_nonradiative_capture_eV": 0.21, "emission_peak_if_radiative_eV": 0.47, "emission_width_at_300_K_eV": 0.28}}, "structure": {"cell": {"a": 5.934}, "sites": [["In", "4e", 0.2539, 0.2539, 0.2539], ["As", "1a", 0, 0, 0], ["P", "3c", 0, 0.5, 0.5]], "relaxed_in": "r²SCAN+rVV10", "starting_structure": "an ordered model of a disordered alloy, made by putting other elements into a structure from the Materials Project or the Crystallography Open Database and relaxing it with the learned potential PET-OMat"}, "ground_state": {"method": "r²SCAN+rVV10", "program": "our DFT code", "energy_above_hull_meV_per_atom": 4, "magnetic_order": "none"}, "notes_on_the_results": {"notes": ["Aligned by the mean electrostatic potential, HSE06's valence-band top lies 0.21 eV below r²SCAN+rVV10's, and its conduction-band bottom 0.13 eV above r²SCAN+rVV10's, whose gap is 0.81 eV with the supercell's settings. Unless it is said below, a deep level stays put while those edges move, so its depth changes by that edge's shift.", "With r²SCAN+rVV10, VASP also relaxed the states that are stable or nearly so in a larger supercell, of 96 atoms whose images lie 14.5 Å apart, and corrected them likewise. That changed their energies by −0.17 eV at +1, −0.09 eV at 0 and −0.01 eV at −1. The results include those changes, while the structures, the relaxation that follows a capture and any other state's energy are the first cell's. Counting from the valence-band top, the first cell alone gave (+1/−1) at 0.70 eV. A still larger cell might move the formation energy by up to as much again, either way.", "The level (+1/−1) takes more than one electron at once, but there the charge 0 lies 0.04 eV higher, so near that a negative U isn't shown.", "At a charge of −1, its 4 nearest In (at first 2.61 Å away) move about 0.4 Å inwards. At a charge of +1, its 4 nearest In (at first 2.61 Å away) move about 0.15 Å inwards.", "These energies put the crystal 4 meV per atom above its competing phases of other formulas, which is within the functional's error, so it is taken as level with them, which narrows the chemical potentials' range or fixes them.", "At a charge of −1 the defect can capture a hole from the valence-band top, which frees 0.73 eV. The atoms then move, by 4.5 amu^½ Å in mass-weighted distance, and give 0.26 eV to phonons, so the emission peaks at 0.47 eV. Of that relaxation, 0.03 eV is the correction for the cell's size, mostly for the ions' polarisation beyond it. The motion and its forces are only those within the cell. By the forces that set off that motion, the phonons' mean energy is 16 meV, and so the Huang–Rhys factor is 16. That makes the band 0.15 eV wide at half its height in the cold, and 0.28 eV at 300 K. The two states' parabolas cross 0.21 eV up, which is the classical barrier to capture without light. Any error in HSE06's gap passes into these energies. This capture is at the level (0/−1), 0.73 eV above the valence-band top and 0.41 eV below the conduction-band bottom. That isn't among the levels above, since the state at a charge of 0 misses being stable by 0.04 eV where it comes nearest. In that state, with one unpaired electron and 44% of the atoms' spin on four In, its 4 nearest In (at first 2.61 Å away) move about 0.35 Å inwards. Stiff modes rule the phonons' mean energy, so the Huang–Rhys factor is a lower bound. In our tests in GaN, this method's emission peaks were 0.15 to 0.9 eV too low.", "With the Fermi level at the valence-band top, the formation energy is 6.35 eV at a charge of −3, 8.70 eV at −4 and 11.01 eV at −5. By these runs those charges are never stable, and in a larger cell the defect may not keep them.", "The remaining notes are on the crystal's structure and ground state.", "At its size, the gap in r²SCAN+rVV10 is typically 20 to 40% too narrow, by our tests, and can be under half the real one."]}, "run_times": {"this_property": ["Our DFT code, r²SCAN single point, 2 runs (8 atoms): 5 s (54 k-points) and 9 s (256 k-points) on 4 vCPUs (AMD EPYC).", "Our DFT code, r²SCAN single point with band energies, 3 runs (8 atoms): from 7 s (108 k-points, bands at 3 k-points) to 14 s (108 k-points, bands at 51 k-points) on 4 vCPUs (AMD EPYC), summing to 28 s.", "Our DFT code, HSE06 single point (8 atoms, 5×5×5 k-mesh): 20 s on 16 vCPUs (AMD EPYC).", "Our DFT code, r²SCAN DFPT Γ-point phonons, permittivity and Born charges with their ground state (8 atoms, 108 k-points, further k-points of its own for the field's response): 34 s on 16 vCPUs (AMD EPYC).", "pydefect, finite-size charge corrections, 27 runs: 2 to 3 s each on 4 vCPUs, summing to 58 s.", "Its runs, timed or not, include those on the perfect crystal, and any on an element, but not those behind its hull of competing phases."]}}